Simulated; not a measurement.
{"formula": "Ni2PtS6", "space_group": "C2/m", "property": "one free layer's structure and bands, and the energy to peel it off the crystal", "method": {"name": "r²SCAN+rVV10, with HSE06 for the gap that is marked so", "program": "dft", "known_error": "In our tests its exfoliation energies lay within the wide scatter of measurements for three crystals and 35% under the one measurement for a fourth, the gaps of 11 monolayers were on average a fifth narrower than tunnelling spectra give on a substrate (which itself narrows them), and the ionisation energies of three dichalcogenides were within 0.15 eV of the usual values on a substrate, so that with the narrow gaps their affinities came out 0.4 to 0.6 eV too large, while wide-gap BN's ionisation energy was 1.5 eV too small. Those tests were all without HSE06."}, "notes": ["Here k is in the reciprocal vectors of the layer's cell.", "The layer's other figures leave out spin–orbit coupling.", "The shortest contact between the crystal's layers is S–S.", "The layer was relaxed with about 14 Å of vacuum between its images, keeping its symmetry, and wasn't tested for distortions or unstable vibrations. Its cell is converged to about 0.3% by its stress, with any steps made between relaxations in fixed cells.", "The space group and the ground state are the bulk crystal's, as are the sizes of the errors in the later notes, though their warnings about the method hold for the layer too."], "caution": "Some of these results are doubtful; see the notes after them.", "values": {"exfoliation_energy_meV_per_Å2": 20.5, "exfoliation_energy_meV_per_atom": 68, "exfoliation_energy_from_a_better_stacking_meV_per_Å2": 21.3, "layer_band_gap_eV": 0.96, "layer_gap_is_direct": false, "layer_least_direct_gap_eV": 1.06, "layer_valence_top_at": "Γ", "layer_conduction_bottom_at": "a point near k = (0, 0.32)", "layer_band_gap_hse06_eV": 1.4, "layer_band_gap_with_spin_orbit_eV": 0.92, "layer_ionisation_energy_eV": 6.27, "layer_electron_affinity_eV": 5.31, "layer_magnetic_order": "none", "layer_thickness_between_outermost_nuclei_Å": 2.52, "layer_strain_when_freed_percent": -0.2, "layer_spacing_in_the_crystal_Å": 5.46, "shortest_contact_between_layers_Å": 3.58}, "structure": {"free_layer": {"layer_group_in_its_standard_setting": "c2/m11", "cell": {"a": 3.377, "b": 8.938, "gamma": 100.89}, "columns": ["element", "x", "y", "height_Å"], "atoms": [["Ni", 0.3311, 0.6622, -0.001], ["Ni", 0.6689, 0.3378, 0.001], ["Pt", 0.0, 0.0, 0.0], ["S", 0.4387, 0.8775, -1.258], ["S", 0.1164, 0.2328, -1.205], ["S", 0.7778, 0.5556, -1.159], ["S", 0.2222, 0.4444, 1.159], ["S", 0.8836, 0.7672, 1.205], ["S", 0.5613, 0.1225, 1.258]], "relaxed_in": "r²SCAN+rVV10"}, "bulk_crystal": {"cell": {"a": 11.087, "b": 3.383, "c": 9.53, "beta": 114.74}, "sites": [["Ni", "4i", 0.3306, 0, 0.662], ["Pt", "2a", 0, 0, 0], ["S", "4i", 0.019, 0, 0.2577], ["S", "4i", 0.3168, 0, 0.421], ["S", "4i", 0.3366, 0, 0.903]], "relaxed_in": "r²SCAN+rVV10", "starting_structure": "a calculated one from the Alexandria database"}}, "ground_state": {"method": "r²SCAN+rVV10", "program": "dft", "energy_above_hull_meV_per_atom": 97, "magnetic_order": "none"}, "notes_on_the_results": {"notes": ["Those differ slightly, which adds to the error of any difference between the runs, and can by itself fail a check.", "By an estimate from runs of rigid layers, the crystal would gain 0.9 meV/Å² by sliding its layers to another stacking.", "Where the edges lie is less sure than the gap, since other valleys may come close.", "In HSE06, by the DFT code, at the same positions and without spin–orbit coupling, the layer's gap is 1.40 eV, indirect by 0.15 eV. The crystal's gap in HSE06 is 0.57 eV.", "In the DFT code's r²SCAN+rVV10, the layer's gap is 0.92 eV with spin–orbit coupling and 0.96 eV without.", "The remaining notes are on the crystal's structure and ground state.", "In r²SCAN+rVV10, a gap as narrow as this crystal's is often half the real one, or less."]}, "run_times": {"this_property": ["r²SCAN+rVV10 single point, 7 runs (9 atoms): from 15 s (36 k-points, cell with vacuum) to 23 s (252 k-points) on 4 vCPUs (AMD EPYC), summing to 2.2 min.", "r²SCAN+rVV10 single point, 5 runs (9 atoms, 252 k-points): 7 to 9 s each on 16 vCPUs (AMD EPYC), summing to 42 s.", "r²SCAN+rVV10 relaxation in a fixed cell, 4 runs (9 atoms, 36 k-points, cell with vacuum, 4 steps): 8 to 11 s each on 16 vCPUs (AMD EPYC), summing to 39 s.", "r²SCAN+rVV10 single point with band energies, 4 runs (9 atoms, 36 k-points, cell with vacuum): from 9 s (bands at 115 k-points) to 17 s (bands at 67 k-points) on 16 vCPUs (AMD EPYC), summing to 54 s.", "r²SCAN+rVV10 single point with band energies, 2 runs (9 atoms, 36 k-points, bands at 13 k-points, cell with vacuum): 15 to 22 s each on 4 vCPUs (AMD EPYC).", "HSE06 single point with band energies (9 atoms, 40 k-points, bands at 7 k-points, cell with vacuum): 33 s on 32 vCPUs (AMD EPYC).", "HSE06 single point with band energies (9 atoms, 120 k-points, bands at 7 k-points): 22 s on 16 vCPUs (AMD EPYC).", "HSE06 single point (9 atoms, 40 k-points, cell with vacuum): 16 s on 32 vCPUs (AMD EPYC).", "HSE06 single point (9 atoms, 120 k-points): 74 s on 16 vCPUs (AMD EPYC).", "HSE06 single point with band energies, 2 runs (9 atoms, 120 k-points): 29 s (bands at 10 k-points) and 30 s (bands at 9 k-points) on 16 vCPUs (AMD EPYC).", "r²SCAN+rVV10+SOC single point with band energies (9 atoms, 40 k-points, bands at 14 k-points, cell with vacuum): 14 s on 16 vCPUs (Intel Xeon).", "Together these used 2.0 vCPU-hours."]}}